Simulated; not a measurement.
{"material": "amorphous As₄₄Sb₁₇Si₉Se₃₀", "nominal_atomic_percent": {"As": 44.0, "Sb": 17.0, "Se": 30.0, "Si": 9.0}, "how_its_cells_were_made": "A learned potential (a NEP) cooled 6 melts of about 100 atoms (starting temperature 1200 K) at 0.7 K/ps, under 0.3 GPa, and another, PET-MAD, annealed them. VASP, in r²SCAN+rVV10 without spin, then relaxed each glass's atoms and volume at 0 K. The melts were cooled under a load, which was chosen to bring six trial glasses near their measured densities. So fast a quench leaves more disorder than a real glass has, and the composition may really crystallise or unmix.", "cell": "Number 6 of 6. One cell's values scatter about the glass's.", "atoms_in_the_cell": {"As": 45, "Sb": 17, "Se": 31, "Si": 9}, "structure": {"method": "A learned potential's quench, last relaxed in r²SCAN+rVV10 by our DFT code.", "cubic_cell_side_angstrom": 14.27, "positions_angstrom": {"As": [[3.13, 4.16, 10.35], [4.28, 12.39, 7.92], [3.8, 6.65, 2.29], [11.6, 10.5, 0.67], [8.65, 0.02, 3.7], [3.42, 0.08, 9.33], [5.21, 5.16, 7.37], [3.92, 1.94, 7.81], [8.56, 8.64, 13.75], [5.09, 10.11, 0.79], [0.97, 14.05, 9.08], [6.78, 11.66, 12.56], [10.07, 1.78, 12.91], [0.03, 2.64, 11.55], [12.31, 9.13, 12.98], [6.36, 9.12, 2.64], [5.23, 3.49, 9.26], [7.19, 7.38, 1.1], [10.46, 6.73, 1.38], [6.12, 8.53, 13.44], [3.16, 8.57, 0.84], [7.74, 11.84, 9.23], [5.0, 9.05, 10.14], [8.86, 13.12, 5.92], [8.94, 12.02, 11.45], [3.52, 6.82, 8.09], [5.57, 11.47, 10.4], [6.85, 11.78, 5.42], [7.54, 13.96, 12.3], [10.59, 11.68, 4.81], [11.61, 3.58, 13.68], [11.71, 5.49, 12.08], [5.01, 8.75, 7.65], [2.46, 2.35, 11.86], [12.42, 6.89, 14.06], [3.74, 8.06, 4.35], [2.71, 3.39, 14.12], [1.02, 6.58, 12.56], [14.23, 2.07, 9.16], [6.93, 12.58, 3.06], [10.53, 12.99, 2.75], [10.67, 9.8, 7.65], [0.74, 4.83, 14.26], [12.25, 8.76, 9.25], [9.13, 10.87, 0.32]], "Sb": [[5.7, 14.04, 6.35], [2.05, 9.67, 2.99], [9.73, 1.28, 8.93], [12.13, 4.44, 7.8], [1.84, 3.66, 8.07], [7.14, 0.15, 9.67], [12.29, 11.13, 10.45], [3.58, 6.38, 11.76], [12.64, 9.93, 5.69], [2.1, 6.6, 5.81], [2.46, 12.0, 12.15], [10.35, 9.04, 11.14], [3.26, 13.85, 1.27], [7.98, 3.1, 11.76], [6.9, 4.49, 2.86], [7.11, 7.04, 7.89], [1.26, 5.8, 2.47]], "Se": [[0.02, 8.16, 2.53], [12.18, 12.71, 14.0], [11.79, 5.58, 3.08], [1.25, 11.21, 0.13], [14.03, 5.79, 9.1], [4.99, 1.51, 1.56], [9.12, 3.73, 9.51], [2.87, 3.61, 3.98], [4.11, 13.77, 13.12], [12.59, 2.02, 2.72], [8.85, 3.16, 1.78], [0.87, 0.69, 0.54], [3.04, 11.5, 6.0], [11.08, 6.58, 6.64], [10.05, 3.21, 5.47], [10.81, 12.09, 8.5], [6.52, 2.66, 4.67], [6.94, 7.54, 10.42], [0.49, 13.55, 11.4], [14.1, 12.62, 3.15], [9.51, 9.67, 4.11], [3.72, 0.17, 4.72], [2.19, 10.4, 9.43], [13.86, 11.8, 6.97], [12.3, 0.35, 5.8], [0.53, 8.47, 6.84], [13.69, 3.91, 5.73], [8.29, 5.38, 12.95], [8.2, 6.23, 4.39], [11.22, 0.88, 11.01], [4.5, 4.9, 13.67]], "Si": [[8.17, 10.62, 2.5], [4.47, 2.11, 3.74], [10.29, 5.42, 4.81], [1.47, 10.53, 7.35], [12.15, 2.45, 4.91], [9.74, 4.69, 0.34], [14.18, 12.93, 0.84], [12.43, 14.15, 3.55], [13.96, 5.03, 11.3]]}}, "density": {"method": "The volume that VASP's r²SCAN+rVV10 gave after the learned potential's quench.", "known_error": "It was about 4% under the measured density in 32 chalcogenide glasses and films.", "g_per_cm3": 4.65}, "thermal_conductivity": {"method": "Calculated by the harmonic theory of Allen and Feldman, in r²SCAN+rVV10 without spin, by our plane-wave PAW DFT code. That relaxed the cell's atoms again at its volume, to 0.003 eV/Å, and found its force constants by perturbation theory, at 300 eV and Γ. They were interpolated to 4×4×4 wavevectors, with the long-ranged forces of the Born charges. A mode's diffusivity sums its couplings to the others by the heat flux, and we gave that sum's delta function a Gaussian's standard deviation of 0.44 meV, which is four spacings of the lower half of the modes. The modes have Bose–Einstein statistics, and the structure is frozen at every temperature. Anharmonicity, the long free paths of sound waves, any electrons' heat and a film's interfaces are left out.", "known_error": "It usually reads low, and it failed its check on changes. For about 35 chalcogenide glasses and films at room temperature, it gave a median of about 0.75 of the measured value, and 0.6 to 1.15 for eight in ten. Most bulk selenides read about 0.7, as did Ge₂Sb₂Te₅, the best-measured film, while one laboratory's films and two Te-rich glasses mostly read high. It followed the changes among bulk Ge–Ga–Se glasses, but among like tellurides it did worse than assuming none. Other temperatures are unchecked, and many such glasses soften or crystallise below 600 K.", "at_300_k_w_per_m_k": 0.139, "along_x_y_and_z_at_300_k_w_per_m_k": [0.136, 0.134, 0.148], "by_temperature_w_per_m_k": {"100 K": 0.126, "150 K": 0.134, "200 K": 0.137, "250 K": 0.138, "300 K": 0.139, "400 K": 0.14, "500 K": 0.141, "600 K": 0.141}}, "dielectric_response": {"method": "Perturbation theory in r²SCAN+rVV10 by our DFT code, on one shifted k-point, with the ions' part from the harmonic modes at Γ. One soft mode can dominate that part in a cell.", "known_error": "These weren't checked against measurements, and defect levels in a quenched cell's gap can inflate them. In 99 chalcogenide cells the electronic constant was a median 6% above that of a method in VASP, and the static one 9%.", "electronic_dielectric_constant": 10.5, "static_dielectric_constant": 14.6, "mean_born_charges_e": {"As": -0.01, "Sb": 1.91, "Se": -1.73, "Si": 2.44}}, "run_times": ["r²SCAN+rVV10 relaxation, perturbation theory with a field and Allen–Feldman sums in our DFT code (102 atoms): 1,121 s on 16 vCPUs (AMD EPYC)."]}